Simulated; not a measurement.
{"formula": "Na2MgZnSb2", "space_group": "Ibam", "property": "relaxed structure and formation energy", "method": {"name": "r²SCAN+rVV10", "program": "dft"}, "notes": ["A learned potential took the relaxation's first steps, and DFT finished it. No distortion of lower symmetry was looked for, except any that an order of spins or orbitals brings, so the crystal may be unstable against one.", "The values with spin–orbit coupling rest on a further run, with no atom moved. All the others leave it out.", "The hull is built from a list of measured and predicted phases of these elements, in the same method. Most of those were relaxed by a learned potential and then loosely by DFT, which in a few left the potential's cell as it was.", "The formation energy is relative to bcc Na, hcp Mg, hcp Zn and rhombohedral Sb.", "Our list of phases has no other structure of this formula, so none was compared.", "Without spin–orbit coupling, a narrow gap in r²SCAN+rVV10 of a compound of Sb, Te, Hg or Tl can be too wide as well as too narrow.", "With spin–orbit coupling a gap in r²SCAN+rVV10 is usually too narrow, so it needn't be nearer the real one than the gap without."], "caution": "Some of these results are doubtful; see the notes after them.", "structure": {"cell": {"a": 6.289, "b": 15.033, "c": 6.448}, "sites": [["Na", "8j", 0.2462, 0.3237, 0], ["Mg", "4a", 0, 0, 0.25], ["Zn", "4b", 0.5, 0, 0.25], ["Sb", "8j", 0.2395, 0.6123, 0]], "relaxed_in": "r²SCAN+rVV10", "before_relaxation": {"source": "a calculated one from the Alexandria database", "space_group": "Ibam", "cell": {"a": 6.344, "b": 15.266, "c": 6.537}, "sites": [["Na", "8j", 0.2484, 0.3242, 0], ["Mg", "4a", 0, 0, 0.25], ["Zn", "4b", 0.5, 0, 0.25], ["Sb", "8j", 0.2398, 0.6127, 0]]}}, "values": {"formation_energy_eV_per_atom": -0.514, "energy_above_hull_meV_per_atom": 9, "cohesive_energy_eV_per_atom": 2.41, "band_gap_eV": 0.64, "gap_is_direct": false, "least_direct_gap_eV": 0.87, "density_g_per_cm3": 4.13, "volume_Å3_per_atom": 25.4, "magnetic_order": "none", "formation_energy_with_spin_orbit_eV_per_atom": -0.513, "band_gap_with_spin_orbit_eV": 0.45, "least_direct_gap_with_spin_orbit_eV": 0.71, "dimensions_of_bonding": 3, "is_polar": false, "nearest_neighbours_Å": {"Zn–Sb": 2.78, "Mg–Sb": 2.85, "Na–Sb": 3.18}, "neighbours": {"Na": "5 Sb at 3.18 to 3.37 Å, 2 Zn at 3.47 Å, 2 Mg at 3.49 Å and 4 Na (2 at 3.85 and 2 at 3.91 Å)", "Mg": "4 Sb at 2.85 Å, 2 Zn at 3.14 Å, 2 Mg at 3.22 Å and 4 Na at 3.49 Å", "Zn": "4 Sb at 2.78 Å, 2 Mg at 3.14 Å, 2 Zn at 3.22 Å and 4 Na at 3.47 Å", "Sb": "2 Zn at 2.78 Å, 2 Mg at 2.85 Å and 5 Na at 3.18 to 3.37 Å"}, "lowest_mixture_of_other_formulas": [{"formula": "NaMgSb", "space_group": "P4/nmm", "share_of_atoms": 0.5, "formation_energy_eV_per_atom": -0.644, "structure_is_from": "the Materials Project"}, {"formula": "NaZnSb", "space_group": "Pnma", "share_of_atoms": 0.5, "formation_energy_eV_per_atom": -0.402, "structure_is_by_analogy": true}], "energy_above_that_mixture_meV_per_atom": 9}, "notes_on_the_results": {"notes": ["With a gap as narrow as this crystal's, r²SCAN+rVV10 can put the wrong valley lowest, as it does in Ge.", "The NaZnSb in the mixture lies 11 meV per atom below a measured form, which is in space group P4/nmm (COD 7221369).", "No moments survive from a start with parallel spins.", "The band gap is indirect, from Γ to the zone-boundary point k = (0, 1, 0). The least direct gap lies at the zone-boundary point k = (0, 1, 0). Here k is in the reciprocal axes of the conventional cell."], "on_the_method": {"known_error": "On compounds with a large volume per atom in our tests, it missed measured formation enthalpies by 0.06 eV per atom and volumes by 1.7% on average. Its competing phases and elements may have used any of our builds. Put on one zero, their energies agreed within 0.13 meV per atom in nine of ten, but about one magnetic run in fifty ended in another state."}}, "run_times": {"relaxation_and_ground_state": ["The learned potential PET-MAD, first guess at the structure, which DFT may not use (12 atoms): 9 s on 4 vCPUs (AMD EPYC).", "r²SCAN+rVV10 single point, 3 runs (12 atoms): from 10 s (36 k-points) to 27 s (128 k-points) on 4 vCPUs (Intel Xeon), summing to 54 s.", "r²SCAN+rVV10 relaxation (12 atoms, 64 k-points, 5 steps): 5 s on 16 vCPUs (AMD EPYC).", "r²SCAN+rVV10 single point with band energies (12 atoms, 75 k-points, bands at 96 k-points): 6 s on 16 vCPUs (AMD EPYC).", "r²SCAN+rVV10 single point with band energies (12 atoms, 75 k-points, bands at 14 k-points): 13 s on 4 vCPUs (Intel Xeon).", "r²SCAN+rVV10+SOC single point with band energies, 2 runs (12 atoms, 36 k-points): 5 s (bands at 9 k-points) and 14 s (with a search for the band edges over many further k-points) on 16 vCPUs.", "Together these used 13 vCPU-minutes."]}}